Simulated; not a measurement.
{"material": "amorphous Si₀.₈Sr₀.₂O₁.₈ on 3C-SiC", "family": "amorphous insulators on silicon, germanium and other cubic channels", "design": {"channel": "3C-SiC", "host": "Si", "guest": "Sr", "share": 0.2, "nitrogen": 0}, "what": "one periodic stack of amorphous Si₀.₈Sr₀.₂O₁.₈ and 3C-SiC(001), with two interfaces", "formula": "Sr6C60O74Si94", "method": "A stack is periodic, with two abrupt interfaces on 3C-SiC(001), and has no native oxide, interlayer, hydrogen or fixed charge. Both of the channel's faces end in Si. The insulator has just enough extra anions to take the electrons of the faces' cut bonds. The insulator was melted and quenched between the faces by the learned potential PET-MAD, with every mass set to 25 u, under restraints that keep the channel whole, its back bonds free of anions, the anions apart and the film unpolarised. Then r²SCAN relaxed it for up to about eight steps at one k-point, with the channel's inner planes held, and lined up the two sides by the potentials at their atoms. The insulator's edges are medians over 6 cells of the glass alone, which PET-MAD quenched and r²SCAN relaxed. They are from PBE0 with 1/ε∞ of exact exchange, in one snapshot of PET-MAD's zero-point and 300 K vibrations. The channel's edges are HSE06's at r²SCAN's lattice, with the valence edge raised as spin–orbit coupling raises r²SCAN's. The code is our DFT code, but for the channel's lattice and spin–orbit shift and the glass's ε∞, which are VASP's.", "check_against_measurements": {"summary": "This method failed its check, against internal photoemission from one group on 12 channels and photoemission from seven groups on silicon. Between channels, a change in the insulator's conduction edge over the channel's valence edge was 0.68 eV off (root mean square), where 0.5 was allowed and predicting no change gives 0.70. A change of insulator was 0.69 eV off for electrons, against 0.64, and 0.87 for holes, against 0.92. Without silica, both were about twice as far off as predicting no change. Against internal photoemission, the conduction edges of insulators other than silica lay 0.5 eV too low on silicon, on average, and 0.5 eV too high on germanium. Barriers for holes were 0.7 eV too high on average, and Al₂O₃'s and HfO₂'s on silicon 0.9 to 2.3 eV too high. Nine of the alloy channels weren't compared, SiGe among them. The channel's gap, which the barrier for electrons subtracts, is unchecked, as are the density, the permittivity and the bonds.", "properties": {}}, "caveats": ["The potential feels no long-range field, and it sets where the ions near the interface end up, and so the interface's dipole. Melting eight pairs again in r²SCAN moved their mean barriers by up to 0.7 eV, and the standard errors leave that out.", "A stack has a gap if r²SCAN gives it over 0.3 eV at its one k-point. The others are averaged in, and the mean is unsound if they are the majority.", "By our own rule, a cell is partly crystallised if its cations' strongest Bragg peak is over half a perfect crystal's. Glassy ones have 0.15 to 0.4 of it, and some lie between.", "The hybrid's gaps of these glasses can miss those of real films by about 2 eV either way. Silica's is 9.9 eV against a measured 8.9 (Afanas'ev and Stesmans, 2000)."], "against_photoemission": "This very pair wasn't compared. In the check's SiO₂ on 3C-SiC, the insulator's conduction edge over the channel's valence edge is within 0.1 eV of one group's measured value, and the barrier for holes is 1.09 eV above what follows from that group's gap of the insulator. This design may miss by another amount.", "this_stack": {"electron_barrier_ev": 3.437, "hole_barrier_ev": 2.536, "r2scan_gap_at_one_k_point_ev": 2.647}, "mean_of_all_stacks": {"electron_barrier_ev": 3.505, "hole_barrier_ev": 2.468, "percent_with_a_gap": 100.0}, "partly_crystallised": false, "strongest_bragg_peak_of_the_cations": 0.278, "mean_atom_of_the_channel_faces": {"bonds_to_insulator_anions": 2.0, "bonds_to_insulator_cations": 0.0, "bonds_along_the_face": 0.0, "share_with_under_four_bonds": 0.0}, "largest_force_left_ev_angstrom": 0.074, "quench_ps": 13.8, "structure_from_learned_potential": {"lattice_angstrom": [[8.708, 4.354, 0.0], [-4.354, 8.708, 0.0], [0.0, 0.0, 32.328]], "sites_fractional": [["Si", 0.9662, 0.0014, 0.4032], ["Si", 0.3375, 0.0961, 0.4097], ["Si", 0.1995, 0.4005, 0.4046], ["Si", 0.4929, 0.499, 0.4022], ["Si", 0.4191, 0.7956, 0.4062], ["Si", 0.6958, 0.8997, 0.3992], ["Si", 0.6168, 0.2059, 0.4016], ["Si", 0.9042, 0.3032, 0.4033], ["Si", 0.7835, 0.5968, 0.402], ["Si", 0.0645, 0.7107, 0.4115], ["C", 0.253, 0.2428, 0.3745], ["C", 0.356, 0.9463, 0.3728], ["C", 0.4514, 0.6494, 0.3693], ["C", 0.553, 0.3521, 0.3699], ["C", 0.6518, 0.0526, 0.3682], ["C", 0.7449, 0.7473, 0.3683], ["C", 0.8465, 0.4505, 0.3704], ["C", 0.9457, 0.1527, 0.3695], ["C", 0.0413, 0.8537, 0.3724], ["C", 0.1463, 0.5593, 0.3751], ["Si", 0.1025, 0.197, 0.338], ["Si", 0.1995, 0.9002, 0.3389], ["Si", 0.2966, 0.6033, 0.3381], ["Si", 0.4, 0.2984, 0.3374], ["Si", 0.4994, 0.9997, 0.3362], ["Si", 0.5971, 0.6983, 0.3351], ["Si", 0.7001, 0.4005, 0.3358], ["Si", 0.8001, 0.1015, 0.335], ["Si", 0.8981, 0.799, 0.3361], ["Si", 0.9998, 0.503, 0.3379], ["C", 0.15, 0.05, 0.303], ["C", 0.45, 0.15, 0.303], ["C", 0.35, 0.45, 0.303], ["C", 0.65, 0.55, 0.303], ["C", 0.55, 0.85, 0.303], ["C", 0.85, 0.95, 0.303], ["C", 0.75, 0.25, 0.303], ["C", 0.05, 0.35, 0.303], ["C", 0.95, 0.65, 0.303], ["C", 0.25, 0.75, 0.303], ["Si", 0.0, 0.0, 0.2694], ["Si", 0.3, 0.1, 0.2694], ["Si", 0.2, 0.4, 0.2694], ["Si", 0.5, 0.5, 0.2694], ["Si", 0.4, 0.8, 0.2694], ["Si", 0.7, 0.9, 0.2694], ["Si", 0.6, 0.2, 0.2694], ["Si", 0.9, 0.3, 0.2694], ["Si", 0.8, 0.6, 0.2694], ["Si", 0.1, 0.7, 0.2694], ["C", 0.25, 0.25, 0.2357], ["C", 0.35, 0.95, 0.2357], ["C", 0.45, 0.65, 0.2357], ["C", 0.55, 0.35, 0.2357], ["C", 0.65, 0.05, 0.2357], ["C", 0.75, 0.75, 0.2357], ["C", 0.85, 0.45, 0.2357], ["C", 0.95, 0.15, 0.2357], ["C", 0.05, 0.85, 0.2357], ["C", 0.15, 0.55, 0.2357], ["Si", 0.1, 0.2, 0.202], ["Si", 0.2, 0.9, 0.202], ["Si", 0.3, 0.6, 0.202], ["Si", 0.4, 0.3, 0.202], ["Si", 0.5, 1.0, 0.202], ["Si", 0.6, 0.7, 0.202], ["Si", 0.7, 0.4, 0.202], ["Si", 0.8, 0.1, 0.202], ["Si", 0.9, 0.8, 0.202], ["Si", 1.0, 0.5, 0.202], ["C", 0.15, 0.05, 0.1684], ["C", 0.45, 0.15, 0.1684], ["C", 0.35, 0.45, 0.1684], ["C", 0.65, 0.55, 0.1684], ["C", 0.55, 0.85, 0.1684], ["C", 0.85, 0.95, 0.1684], ["C", 0.75, 0.25, 0.1684], ["C", 0.05, 0.35, 0.1684], ["C", 0.95, 0.65, 0.1684], ["C", 0.25, 0.75, 0.1684], ["Si", 0.0, 0.0, 0.1347], ["Si", 0.3, 0.1, 0.1347], ["Si", 0.2, 0.4, 0.1347], ["Si", 0.5, 0.5, 0.1347], ["Si", 0.4, 0.8, 0.1347], ["Si", 0.7, 0.9, 0.1347], ["Si", 0.6, 0.2, 0.1347], ["Si", 0.9, 0.3, 0.1347], ["Si", 0.8, 0.6, 0.1347], ["Si", 0.1, 0.7, 0.1347], ["C", 0.25, 0.25, 0.101], ["C", 0.35, 0.95, 0.101], ["C", 0.45, 0.65, 0.101], ["C", 0.55, 0.35, 0.101], ["C", 0.65, 0.05, 0.101], ["C", 0.75, 0.75, 0.101], ["C", 0.85, 0.45, 0.101], ["C", 0.95, 0.15, 0.101], ["C", 0.05, 0.85, 0.101], ["C", 0.15, 0.55, 0.101], ["Si", 0.0943, 0.2005, 0.0667], ["Si", 0.1985, 0.9014, 0.0674], ["Si", 0.3038, 0.601, 0.0672], ["Si", 0.4007, 0.3001, 0.069], ["Si", 0.4982, 0.9991, 0.0676], ["Si", 0.5931, 0.7005, 0.0662], ["Si", 0.6997, 0.4006, 0.0671], ["Si", 0.8051, 0.1008, 0.0663], ["Si", 0.9002, 0.8017, 0.0681], ["Si", 0.9984, 0.501, 0.0686], ["C", 0.1426, 0.0511, 0.032], ["C", 0.451, 0.1521, 0.036], ["C", 0.3516, 0.4468, 0.0348], ["C", 0.6409, 0.5502, 0.0325], ["C", 0.5409, 0.8501, 0.0308], ["C", 0.8534, 0.9487, 0.0321], ["C", 0.7573, 0.2516, 0.0321], ["C", 0.0452, 0.3542, 0.0338], ["C", 0.9469, 0.6507, 0.036], ["C", 0.2519, 0.7517, 0.0337], ["Si", 0.007, 0.9694, 0.9956], ["Si", 0.2958, 0.1186, 0.0038], ["Si", 0.1991, 0.4013, 0.0032], ["Si", 0.5015, 0.467, 0.9989], ["Si", 0.3774, 0.8322, 0.9957], ["Si", 0.6978, 0.9011, 0.0014], ["Si", 0.6052, 0.1874, 0.0029], ["Si", 0.8939, 0.3368, 0.9977], ["Si", 0.7917, 0.6165, 0.0033], ["Si", 0.1019, 0.6865, 0.0041], ["O", 0.5581, 0.3675, 0.5743], ["O", 0.4973, 0.6691, 0.89], ["O", 0.4382, 0.6213, 0.677], ["Si", 0.0614, 0.0996, 0.5445], ["O", 0.5141, 0.017, 0.782], ["O", 0.2039, 0.543, 0.8174], ["O", 0.1718, 0.5422, 0.6711], ["O", 0.3443, 0.9871, 0.9775], ["O", 0.637, 0.5527, 0.4289], ["O", 0.3522, 0.4959, 0.6111], ["O", 0.914, 0.0395, 0.5618], ["Si", 0.8379, 0.0544, 0.6061], ["O", 0.0481, 0.0574, 0.4426], ["O", 0.6116, 0.6348, 0.7413], ["Sr", 0.8698, 0.9741, 0.6992], ["O", 0.7327, 0.1294, 0.7463], ["Si", 0.3299, 0.5047, 0.6603], ["Si", 0.7634, 0.7152, 0.7482], ["O", 0.4826, 0.1606, 0.4284], ["O", 0.1638, 0.1051, 0.5855], ["O", 0.9641, 0.1047, 0.6399], ["O", 0.7379, 0.0175, 0.8267], ["Si", 0.1271, 0.5937, 0.8609], ["O", 0.9782, 0.5249, 0.8564], ["Sr", 0.1314, 0.4508, 0.5548], ["Si", 0.376, 0.6302, 0.9226], ["O", 0.2646, 0.0162, 0.7555], ["O", 0.8451, 0.6563, 0.7887], ["O", 0.732, 0.1826, 0.6043], ["Si", 0.8522, 0.5246, 0.8208], ["O", 0.4765, 0.5601, 0.8176], ["O", 0.7588, 0.2532, 0.4272], ["Si", 0.1174, 0.0642, 0.7732], ["O", 0.6289, 0.2593, 0.8331], ["O", 0.0259, 0.1294, 0.7388], ["Sr", 0.7416, 0.6608, 0.6291], ["O", 0.5729, 0.1303, 0.8922], ["O", 0.3584, 0.3611, 0.686], ["Si", 0.381, 0.2013, 0.6709], ["O", 0.4482, 0.8486, 0.7211], ["Si", 0.4657, 0.5079, 0.572], ["O", 0.7802, 0.9199, 0.6278], ["Sr", 0.5102, 0.6815, 0.4973], ["O", 0.1063, 0.7963, 0.4539], ["O", 0.5595, 0.3237, 0.9776], ["O", 0.2305, 0.133, 0.6636], ["Si", 0.205, 0.1538, 0.8554], ["O", 0.5126, 0.4131, 0.8868], ["O", 0.2927, 0.0179, 0.4527], ["O", 0.6546, 0.4003, 0.6509], ["O", 0.9464, 0.4135, 0.691], ["O", 0.8424, 0.1584, 0.8873], ["Si", 0.9675, 0.164, 0.9196], ["O", 0.7453, 0.7567, 0.9774], ["O", 0.6534, 0.0466, 0.9778], ["Si", 0.6817, 0.0201, 0.7788], ["O", 0.1012, 0.7579, 0.8613], ["O", 0.3488, 0.7281, 0.4449], ["O", 0.0712, 0.9256, 0.7986], ["O", 0.454, 0.1192, 0.7085], ["Si", 0.7071, 0.1351, 0.8599], ["Si", 0.1801, 0.8659, 0.8324], ["Si", 0.5601, 0.5484, 0.8609], ["O", 0.1016, 0.3336, 0.6256], ["O", 0.3668, 0.516, 0.5321], ["O", 0.1497, 0.5448, 0.9795], ["O", 0.8367, 0.482, 0.9776], ["O", 0.105, 0.1952, 0.8932], ["Si", 0.4198, 0.9991, 0.7414], ["O", 0.9642, 0.5544, 0.6148], ["Si", 0.5029, 0.2611, 0.8677], ["Si", 0.0298, 0.4668, 0.6514], ["O", 0.8273, 0.943, 0.4267], ["O", 0.0491, 0.3537, 0.4273], ["Si", 0.4633, 0.6842, 0.7223], ["O", 0.3447, 0.2404, 0.8566], ["O", 0.2395, 0.5694, 0.8984], ["O", 0.9467, 0.2805, 0.9538], ["O", 0.3512, 0.7647, 0.9503], ["Si", 0.3377, 0.6274, 0.8004], ["Si", 0.6122, 0.2914, 0.6162], ["O", 0.7202, 0.5455, 0.8516], ["O", 0.4386, 0.5325, 0.9579], ["Si", 0.147, 0.953, 0.4683], ["O", 0.3514, 0.4448, 0.4272], ["O", 0.8369, 0.7167, 0.7047], ["O", 0.567, 0.8531, 0.428], ["O", 0.1402, 0.1839, 0.8097], ["O", 0.1267, 0.9728, 0.5167], ["O", 0.5657, 0.6395, 0.5724], ["O", 0.3129, 0.786, 0.8131], ["O", 0.2382, 0.9919, 0.8595], ["O", 0.2479, 0.2594, 0.9785], ["Sr", 0.0808, 0.3813, 0.7518], ["Sr", 0.725, 0.3608, 0.7226], ["O", 0.3425, 0.6144, 0.7508], ["O", 0.9172, 0.6437, 0.4294], ["O", 0.0578, 0.8195, 0.9774], ["O", 0.0561, 0.2475, 0.525], ["O", 0.4795, 0.1971, 0.6316], ["Si", 0.1148, 0.1675, 0.6289], ["O", 0.8689, 0.3971, 0.7909], ["O", 0.9751, 0.0319, 0.9499], ["O", 0.7299, 0.8725, 0.7604]]}, "structure_after_r2scan": {"lattice_angstrom": [[8.708, 4.354, 0.0], [-4.354, 8.708, 0.0], [0.0, 0.0, 32.328]], "sites_fractional": [["Si", 0.9711, 1.0, 0.4033], ["Si", 0.3398, 0.0961, 0.4084], ["Si", 0.2006, 0.3994, 0.4039], ["Si", 0.4943, 0.499, 0.4021], ["Si", 0.4232, 0.7946, 0.4075], ["Si", 0.6986, 0.9005, 0.3984], ["Si", 0.6178, 0.206, 0.401], ["Si", 0.9048, 0.3026, 0.4026], ["Si", 0.7852, 0.5966, 0.4012], ["Si", 0.0663, 0.7071, 0.4092], ["C", 0.2541, 0.2422, 0.3739], ["C", 0.357, 0.9447, 0.3727], ["C", 0.452, 0.6498, 0.3696], ["C", 0.5537, 0.3524, 0.3695], ["C", 0.6528, 0.053, 0.3677], ["C", 0.7463, 0.7473, 0.3678], ["C", 0.8476, 0.4499, 0.3697], ["C", 0.9484, 0.1515, 0.3697], ["C", 0.0428, 0.8531, 0.3716], ["C", 0.1472, 0.5585, 0.3744], ["Si", 0.1033, 0.197, 0.338], ["Si", 0.2007, 0.8999, 0.3389], ["Si", 0.2979, 0.6035, 0.3381], ["Si", 0.4008, 0.2985, 0.3375], ["Si", 0.5001, 0.9993, 0.3363], ["Si", 0.5974, 0.6986, 0.3353], ["Si", 0.7004, 0.4006, 0.3357], ["Si", 0.8015, 0.1014, 0.3352], ["Si", 0.8989, 0.7994, 0.3359], ["Si", 0.0003, 0.5027, 0.3377], ["C", 0.15, 0.05, 0.303], ["C", 0.45, 0.15, 0.303], ["C", 0.35, 0.45, 0.303], ["C", 0.65, 0.55, 0.303], ["C", 0.55, 0.85, 0.303], ["C", 0.85, 0.95, 0.303], ["C", 0.75, 0.25, 0.303], ["C", 0.05, 0.35, 0.303], ["C", 0.95, 0.65, 0.303], ["C", 0.25, 0.75, 0.303], ["Si", 0.0, 0.0, 0.2694], ["Si", 0.3, 0.1, 0.2694], ["Si", 0.2, 0.4, 0.2694], ["Si", 0.5, 0.5, 0.2694], ["Si", 0.4, 0.8, 0.2694], ["Si", 0.7, 0.9, 0.2694], ["Si", 0.6, 0.2, 0.2694], ["Si", 0.9, 0.3, 0.2694], ["Si", 0.8, 0.6, 0.2694], ["Si", 0.1, 0.7, 0.2694], ["C", 0.25, 0.25, 0.2357], ["C", 0.35, 0.95, 0.2357], ["C", 0.45, 0.65, 0.2357], ["C", 0.55, 0.35, 0.2357], ["C", 0.65, 0.05, 0.2357], ["C", 0.75, 0.75, 0.2357], ["C", 0.85, 0.45, 0.2357], ["C", 0.95, 0.15, 0.2357], ["C", 0.05, 0.85, 0.2357], ["C", 0.15, 0.55, 0.2357], ["Si", 0.1, 0.2, 0.202], ["Si", 0.2, 0.9, 0.202], ["Si", 0.3, 0.6, 0.202], ["Si", 0.4, 0.3, 0.202], ["Si", 0.5, 1.0, 0.202], ["Si", 0.6, 0.7, 0.202], ["Si", 0.7, 0.4, 0.202], ["Si", 0.8, 0.1, 0.202], ["Si", 0.9, 0.8, 0.202], ["Si", 1.0, 0.5, 0.202], ["C", 0.15, 0.05, 0.1684], ["C", 0.45, 0.15, 0.1684], ["C", 0.35, 0.45, 0.1684], ["C", 0.65, 0.55, 0.1684], ["C", 0.55, 0.85, 0.1684], ["C", 0.85, 0.95, 0.1684], ["C", 0.75, 0.25, 0.1684], ["C", 0.05, 0.35, 0.1684], ["C", 0.95, 0.65, 0.1684], ["C", 0.25, 0.75, 0.1684], ["Si", 0.0, 0.0, 0.1347], ["Si", 0.3, 0.1, 0.1347], ["Si", 0.2, 0.4, 0.1347], ["Si", 0.5, 0.5, 0.1347], ["Si", 0.4, 0.8, 0.1347], ["Si", 0.7, 0.9, 0.1347], ["Si", 0.6, 0.2, 0.1347], ["Si", 0.9, 0.3, 0.1347], ["Si", 0.8, 0.6, 0.1347], ["Si", 0.1, 0.7, 0.1347], ["C", 0.25, 0.25, 0.101], ["C", 0.35, 0.95, 0.101], ["C", 0.45, 0.65, 0.101], ["C", 0.55, 0.35, 0.101], ["C", 0.65, 0.05, 0.101], ["C", 0.75, 0.75, 0.101], ["C", 0.85, 0.45, 0.101], ["C", 0.95, 0.15, 0.101], ["C", 0.05, 0.85, 0.101], ["C", 0.15, 0.55, 0.101], ["Si", 0.0949, 0.2004, 0.0667], ["Si", 0.1993, 0.9006, 0.0671], ["Si", 0.3042, 0.6006, 0.0669], ["Si", 0.4009, 0.2994, 0.0689], ["Si", 0.4985, 0.9986, 0.0676], ["Si", 0.5938, 0.6998, 0.0662], ["Si", 0.7009, 0.3996, 0.0669], ["Si", 0.8059, 0.0999, 0.0661], ["Si", 0.9009, 0.8009, 0.0678], ["Si", 0.9988, 0.5008, 0.0684], ["C", 0.1435, 0.0507, 0.0322], ["C", 0.4516, 0.1509, 0.036], ["C", 0.3527, 0.4463, 0.0348], ["C", 0.6423, 0.5493, 0.0327], ["C", 0.5424, 0.8498, 0.0311], ["C", 0.8546, 0.9478, 0.0319], ["C", 0.7598, 0.2502, 0.0318], ["C", 0.0469, 0.3542, 0.0338], ["C", 0.9478, 0.65, 0.0355], ["C", 0.2537, 0.7509, 0.0329], ["Si", 0.009, 0.9696, 0.9959], ["Si", 0.2966, 0.1168, 0.0038], ["Si", 0.2005, 0.4011, 0.0029], ["Si", 0.5041, 0.4645, 0.9996], ["Si", 0.3826, 0.8318, 0.9956], ["Si", 0.699, 0.8994, 0.0015], ["Si", 0.6068, 0.1857, 0.0032], ["Si", 0.898, 0.3359, 0.9973], ["Si", 0.7927, 0.6142, 0.003], ["Si", 0.1027, 0.6865, 0.0036], ["O", 0.6112, 0.345, 0.5745], ["O", 0.5328, 0.6539, 0.8921], ["O", 0.4883, 0.5993, 0.6803], ["Si", 0.1024, 0.0752, 0.5464], ["O", 0.5702, 0.9943, 0.7825], ["O", 0.2306, 0.5283, 0.8169], ["O", 0.2257, 0.5182, 0.6722], ["O", 0.3422, 0.9849, 0.9772], ["O", 0.6402, 0.5519, 0.4279], ["O", 0.4088, 0.4728, 0.613], ["O", 0.958, 0.0133, 0.5652], ["Si", 0.8874, 0.0313, 0.6101], ["O", 0.0526, 0.0468, 0.4441], ["O", 0.6519, 0.6216, 0.7458], ["Sr", 0.9341, 0.9443, 0.7022], ["O", 0.7885, 0.1049, 0.745], ["Si", 0.3844, 0.4814, 0.662], ["Si", 0.8081, 0.6921, 0.7508], ["O", 0.4833, 0.1618, 0.4273], ["O", 0.2103, 0.0768, 0.5863], ["O", 0.0174, 0.0812, 0.6424], ["O", 0.7918, 0.0097, 0.8266], ["Si", 0.1524, 0.5802, 0.8603], ["O", 0.0099, 0.4985, 0.8584], ["Sr", 0.1815, 0.4267, 0.5562], ["Si", 0.4015, 0.6304, 0.9225], ["O", 0.3205, 0.017, 0.7605], ["O", 0.8906, 0.6312, 0.7906], ["O", 0.7843, 0.1609, 0.6072], ["Si", 0.8845, 0.5001, 0.8228], ["O", 0.5031, 0.5383, 0.8212], ["O", 0.7597, 0.2535, 0.4262], ["Si", 0.1669, 0.0576, 0.7743], ["O", 0.655, 0.243, 0.832], ["O", 0.0827, 0.1228, 0.7384], ["Sr", 0.7947, 0.6354, 0.6307], ["O", 0.6181, 0.1115, 0.892], ["O", 0.4134, 0.3368, 0.6869], ["Si", 0.4348, 0.1776, 0.6715], ["O", 0.4833, 0.83, 0.7232], ["Si", 0.519, 0.4864, 0.5728], ["O", 0.8315, 0.8972, 0.6324], ["Sr", 0.5291, 0.6837, 0.5001], ["O", 0.1178, 0.7878, 0.451], ["O", 0.5611, 0.3214, 0.978], ["O", 0.2865, 0.1057, 0.6635], ["Si", 0.2343, 0.1378, 0.8594], ["O", 0.55, 0.3926, 0.8892], ["O", 0.298, 0.0167, 0.4511], ["O", 0.7039, 0.3818, 0.6511], ["O", 0.997, 0.3921, 0.6916], ["O", 0.8804, 0.1717, 0.8838], ["Si", 0.9914, 0.1682, 0.9206], ["O", 0.7455, 0.7549, 0.9774], ["O", 0.6536, 0.0446, 0.9782], ["Si", 0.7369, 0.0004, 0.7789], ["O", 0.1142, 0.7415, 0.8569], ["O", 0.3636, 0.7259, 0.4479], ["O", 0.1135, 0.9127, 0.7948], ["O", 0.5086, 0.0957, 0.7089], ["Si", 0.7469, 0.1272, 0.8584], ["Si", 0.2064, 0.8502, 0.8322], ["Si", 0.5922, 0.5298, 0.8637], ["O", 0.1562, 0.3086, 0.627], ["O", 0.4155, 0.4956, 0.5339], ["O", 0.151, 0.5447, 0.979], ["O", 0.8366, 0.4795, 0.9772], ["O", 0.1377, 0.1865, 0.8971], ["Si", 0.4695, 0.9826, 0.7434], ["O", 0.0198, 0.531, 0.616], ["Si", 0.5387, 0.2409, 0.8697], ["Si", 0.0842, 0.4427, 0.6526], ["O", 0.8303, 0.9439, 0.4255], ["O", 0.0505, 0.3522, 0.4262], ["Si", 0.505, 0.6662, 0.7255], ["O", 0.3797, 0.2143, 0.8616], ["O", 0.2687, 0.5711, 0.8965], ["O", 0.9621, 0.2867, 0.9535], ["O", 0.378, 0.7668, 0.949], ["Si", 0.3694, 0.611, 0.8027], ["Si", 0.6634, 0.2706, 0.6168], ["O", 0.7509, 0.5307, 0.8521], ["O", 0.4428, 0.5262, 0.958], ["Si", 0.1587, 0.9423, 0.4669], ["O", 0.3512, 0.4447, 0.4262], ["O", 0.8807, 0.6864, 0.7071], ["O", 0.5713, 0.8554, 0.4274], ["O", 0.1755, 0.1713, 0.8129], ["O", 0.1546, 0.9492, 0.5162], ["O", 0.6167, 0.6191, 0.5735], ["O", 0.3443, 0.7692, 0.8162], ["O", 0.2553, 0.9732, 0.862], ["O", 0.2495, 0.2581, 0.9788], ["Sr", 0.1179, 0.3706, 0.755], ["Sr", 0.7729, 0.3366, 0.7223], ["O", 0.3815, 0.5983, 0.7532], ["O", 0.92, 0.6422, 0.428], ["O", 0.0591, 0.8202, 0.9769], ["O", 0.098, 0.2239, 0.5276], ["O", 0.5313, 0.1751, 0.6317], ["Si", 0.1676, 0.1422, 0.6301], ["O", 0.8993, 0.3724, 0.7927], ["O", 0.9797, 0.0358, 0.9504], ["O", 0.7864, 0.8517, 0.7623]]}, "definitions": "The barrier for holes is the channel's valence edge less the insulator's, and that for electrons is the insulator's conduction edge less the channel's. By our own rule, the glass's valence edge passes over one filled level for every 20 anions, which in oxides usually puts it 0.2 to 0.7 eV under the highest, and with nitrogen can put it further. Its conduction edge passes over up to as many empty levels that are spread over fewer than ten atoms.", "run_times": ["r²SCAN and HSE06 on the channel's crystal in our DFT code (8 atoms): 9 s on 16 vCPUs (AMD EPYC).", "melt, quench and vibrations of the glass with PET-MAD, 6 runs (112 atoms): 2,653 to 2,902 s each on 4 vCPUs (AMD EPYC).", "r²SCAN relaxation of the glass in our DFT code, 6 runs (112 atoms): 242 to 534 s each on 16 vCPUs (AMD EPYC, Intel Xeon).", "levels of the glass in our DFT code, once with HSE06 and twice with dielectric-dependent PBE0, 6 runs (112 atoms): 227 to 497 s each on 16 vCPUs (AMD EPYC, Intel Xeon).", "melt and quench of the insulator on the channel with PET-MAD, 10 runs (234 atoms): 713 to 1,819 s each on 16 vCPUs (AMD EPYC, Intel Xeon).", "r²SCAN relaxation of the stack in our DFT code, 10 runs (234 atoms): 74 to 204 s each on 16 vCPUs (AMD EPYC, Intel Xeon)."]}